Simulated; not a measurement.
{"formula": "CsB3O5", "space_group": "P2_12_12_1", "property": "Seebeck coefficient against doping and temperature", "of": {"carriers": "holes"}, "method": {"name": "Boltzmann equation at a constant relaxation time, on r²SCAN's bands with spin–orbit coupling", "program": "The DFT code and BoltzTraP2 26.3.1", "known_error": "In our only tests with gaps over 1 eV in r²SCAN, on three oxides and TiCoSb, whose gaps reach 2.2 eV, it fell short of all 14 measured coefficients, typically by a third. Our checks add no k-points between the lines that a note describes, so a value can occasionally be off by several times what they show, above all where many bands cross near an edge, as in a supercell."}, "notes": ["Each mass is that of one parabolic band with as many holes and the same conductivity or Seebeck coefficient.", "The values without an axis are for grains of all orientations side by side.", "While one sign of carrier conducts, the coefficient depends on how the relaxation time changes with energy, and not on its length. The second set of values has scattering in proportion to the density of states, which in doped crystals missed measurements by more, nearly always falling short, and sometimes had the wrong sign.", "Doping only moves the Fermi level in the static crystal's bands, which is crude at 10²¹ per cm³. Phonon drag and polarons are left out, and whether the crystal can be so doped or so heated isn't calculated.", "The remaining notes are on the crystal's structure and ground state.", "The gap in r²SCAN is typically 20 to 30% too narrow, by our tests."], "caution": "Some of these results are doubtful; see the notes after them.", "values": {"net_doping_per_cm3": [1e+18, 1e+19, 1e+20, 1e+21], "seebeck_coefficient_microvolt_per_K": {"300 K": [750, 552, 354, 162], "600 K": [814, 616, 417, 220], "900 K": [844, 646, 448, 249]}, "seebeck_coefficient_with_scattering_by_density_of_states_microvolt_per_K": {"300 K": [702, 503, 307, 126], "600 K": [797, 598, 401, 209], "900 K": [839, 641, 443, 247]}, "seebeck_coefficient_by_axis_microvolt_per_K": {"a": {"300 K": [757, 559, 361, 164], "600 K": [803, 605, 406, 206], "900 K": [831, 632, 434, 234]}, "b": {"300 K": [760, 562, 365, 180], "600 K": [829, 631, 433, 236], "900 K": [855, 657, 458, 259]}, "c": {"300 K": [732, 534, 336, 142], "600 K": [815, 616, 418, 225], "900 K": [852, 654, 456, 259]}}, "conductivity_over_relaxation_time_1e18_per_ohm_m_s": {"300 K": [0.0024, 0.024, 0.24, 2.1], "600 K": [0.0015, 0.015, 0.15, 1.4], "900 K": [0.0011, 0.011, 0.11, 1.1]}, "conductivity_over_relaxation_time_by_axis_1e18_per_ohm_m_s": {"a": {"300 K": [0.0032, 0.032, 0.31, 2.8], "600 K": [0.0019, 0.019, 0.19, 1.7], "900 K": [0.0014, 0.014, 0.14, 1.3]}, "b": {"300 K": [0.0019, 0.019, 0.18, 1.6], "600 K": [0.0013, 0.013, 0.13, 1.2], "900 K": [0.001, 0.01, 0.1, 1.0]}, "c": {"300 K": [0.0022, 0.022, 0.21, 1.7], "600 K": [0.0012, 0.012, 0.12, 1.1], "900 K": [0.00096, 0.0096, 0.095, 0.91]}}, "fermi_level_below_the_valence_band_top_eV": {"300 K": [-0.17, -0.11, -0.05, 0.02], "600 K": [-0.4, -0.28, -0.16, -0.03], "900 K": [-0.64, -0.46, -0.28, -0.1]}, "conductivity_mass_in_electron_masses": {"300 K": [12, 12, 12, 14], "600 K": [19, 19, 19, 21], "900 K": [25, 25, 25, 27]}, "seebeck_mass_in_electron_masses": {"300 K": [7.3, 7.3, 7.3, 6.8], "600 K": [6.0, 6.0, 6.0, 5.7], "900 K": [5.1, 5.0, 5.0, 4.8]}, "highest_power_factor_over_relaxation_time_1e10_W_per_m_K2_s": {"300 K": 5.5, "600 K": 6.6, "900 K": 6.6}, "doping_at_that_power_factor_per_cm3": {"300 K": 8e+20, "600 K": 1e+21, "900 K": 1e+21}, "seebeck_coefficient_at_that_power_factor_microvolt_per_K": {"300 K": 184, "600 K": 220, "900 K": 249}, "gap_of_these_bands_eV": 6.13}, "structure": {"cell": {"a": 6.047, "b": 8.48, "c": 9.599}, "sites": [["Cs", "4a", 0.0072, 0.2359, 0.1326], ["B", "4a", 0.0306, 0.9255, 0.8038], ["B", "4a", 0.071, 0.1472, 0.6445], ["B", "4a", 0.2364, 0.6275, 0.033], ["O", "4a", 0.0447, 0.7697, 0.7745], ["O", "4a", 0.0891, 0.5619, 0.944], ["O", "4a", 0.1277, 0.4804, 0.6026], ["O", "4a", 0.1682, 0.03, 0.7387], ["O", "4a", 0.2502, 0.2159, 0.5608]], "relaxed_in": "r²SCAN", "starting_structure": "a measured one from the Crystallography Open Database"}, "ground_state": {"method": "r²SCAN", "program": "dft", "energy_above_hull_meV_per_atom": 0, "magnetic_order": "none"}, "notes_on_the_results": {"notes": ["The holes are so heavy that they may hop rather than move in bands, which the calculation assumes.", "The bands have a gap of 6.13 eV, against a gap of 6.13 eV without spin–orbit coupling.", "Within 0.3 eV of their top, the valence bands have maxima at a point near k = (0, 0.25, 0) (2 valleys, in one spin–orbit branch), at the zone-boundary point k = (0, 0.5, 0) (one valley, in one spin–orbit branch, 0.01 eV lower), at the zone-boundary point k = (0, 0.5, 0) (one valley, 0.03 eV lower), at the zone-boundary point k = (0, 0, 0.5) (one valley, 0.05 eV lower) and further off at other points. Here k is in the reciprocal axes of the conventional cell. Valleys with a barrier of under 15 meV between them count as one. Where the coupling parts the spins, a valley that is named for a point may lie beside it. Where two bands cross, the interpolation can make the crossing look like a valley.", "The sums count the calculated bands' states within 1.2 eV of the band edges, with BoltzTraP2's limit on the Fermi function's argument (fd._FD_XMAX) set to 60. For the second set, our script finds the mean squared velocity at each energy in bins of 0.005 meV, on up to eight randomly shifted k-meshes.", "BoltzTraP2 interpolated the bands from 414 k-points that symmetry leaves distinct, and misses further points near the edges by about 1 meV. The crystal's lattice planes lie up to 9.6 Å apart, so each k-point near a band edge was put on a line of 16 across the zone, at right angles to those planes. As a check, the sums were repeated with lines of half as many, and with a Fourier series that is smoother from one line to the next, each time with other random shifts. That changes the given tables of Seebeck coefficients and conductivities by 2% or less, with a coefficient's size taken as at least 86 μV/K and at most 500.", "The highest power factor is sought among the dopings of 10¹⁷ to 10²¹ per cm³ that give the coefficient the carriers' own sign, and leave the Fermi level within 0.5 eV of the gap. At 600 and 900 K it is still rising at one of those limits."]}, "run_times": {"this_property": ["r²SCAN+SOC single point with band energies, 3 runs (36 atoms, 24 k-points): from 81 s (bands at 24 k-points) to 2.2 min (bands at 31 k-points) on 16 vCPUs (Intel Xeon), summing to 5.0 min.", "r²SCAN+SOC single point with band energies, 2 runs (36 atoms, 24 k-points, bands at 167 k-points): 3.4 to 6.4 min each on 16 vCPUs (Intel Xeon).", "BoltzTraP2, band interpolation and Boltzmann transport, 3 runs (36 atoms, 44 bands): from 26 s (220 irreducible k-points) to 35 s (414 irreducible k-points) on 4 vCPUs (AMD EPYC), summing to 90 s.", "BoltzTraP2, band interpolation and search for valleys (36 atoms, 44 bands, 86 irreducible k-points): 2 s on 4 vCPUs (AMD EPYC).", "Together these used 4.0 vCPU-hours."]}}